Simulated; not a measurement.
{"formula": "YPd4Sn12", "space_group": "Im-3", "property": "electric field gradients and quadrupole couplings", "method": {"name": "r²SCAN", "program": "our DFT code", "known_error": "In our tests on 74 crystals, 83 quadrupole couplings of various elements lay typically 10% from the measured ones, and within 25% four times in five, though small ones can be far off."}, "notes": ["The gradients are for atoms at rest. Vzz is the tensor's principal value of largest size. A coupling is the size of eQVzz/h, for the isotope's tabulated quadrupole moment Q (Stone, IAEA, INDC(NDS)-0833, 2021).", "Spin–orbit coupling is left out, which can move the gradients at and beside Sn. In our tests it moved some heavy elements' by next to nothing, and Bi's in Bi₂Se₃ by over half.", "The gradient at Pd is what is left of large parts that cancel. In our repeats of gradients over 0.3 × 10²¹ V/m² that passed our other checks, our DFT code's and VASP's sizes differed by over a quarter at 3 of 36 sites of Pd and 12 of 55 of Pt.", "The remaining notes are on the crystal's structure and ground state.", "r²SCAN puts grey tin, the reference for Sn, about 0.1 eV per atom too far below white tin, the metal (against the real difference in Mehl et al., arXiv:2010.07168). So a metal's formation energy can be about 0.1 eV too high for each Sn atom, as our fit to measured intermetallics also finds, with a wide scatter. That changes its energy above the hull only where elemental Sn is a competing phase."], "caution": "Some of these results are doubtful; see the notes after them.", "structure": {"cell": {"a": 9.425}, "sites": [["Y", "2a", 0, 0, 0], ["Pd", "8c", 0.25, 0.25, 0.25], ["Sn", "24g", 0, 0.1591, 0.3429]], "relaxed_in": "r²SCAN", "starting_structure": "a guess, made by putting other elements into a known structure and scaling its cell"}, "values": {"sites": {"Y": {"Vzz_1e21_V_per_m2": 0.0}, "Pd": {"Vzz_1e21_V_per_m2": 2.55, "asymmetry": 0.0, "Vzz_axis": "along ⟨111⟩", "isotope": "105Pd", "quadrupole_coupling_size_MHz": 40.7, "highest_NQR_line_MHz": 12.2}, "Sn": {"Vzz_1e21_V_per_m2": -8.29, "asymmetry": 0.93}}}, "ground_state": {"method": "r²SCAN", "program": "our DFT code", "energy_above_hull_meV_per_atom": 77, "magnetic_order": "none"}, "notes_on_the_results": {"notes": ["At Pd, a coarser mesh of k-points changes the gradient by 11%.", "Among the atoms of Pd, Vzz lies along 4 different directions.", "By Löwdin's projections, Pd's d orbitals hold 9.31 electrons, and dxy + dx²−y² − (dxz + dyz)/2 − dz² is −0.05, with z along the axis of Vzz. These counts move charge from anions to cations, so they compare only between sites with like neighbours, and to about 0.03 electron. A positive imbalance makes Vzz more positive, but uneven p orbitals, which aren't counted, often outweigh it.", "At Sn, a coarser mesh of k-points may change the gradient by up to a quarter, or by 0.04 × 10²¹ V/m² where it is small.", "Where the asymmetry is near 1, Vzz's sign and axis say little."]}, "run_times": {"this_property": ["Our DFT code, r²SCAN single point with electric field gradients (17 atoms, 8×8×8 k-mesh): 18 s on 16 vCPUs (Intel Xeon).", "Our DFT code, r²SCAN single point with electric field gradients (17 atoms, 6×6×6 k-mesh): 64 s on 4 vCPUs (Intel Xeon).", "Our DFT code, r²SCAN single point (17 atoms, 6×6×6 k-mesh): 75 s on 4 vCPUs (Intel Xeon).", "Together these used 14 vCPU-minutes."]}}